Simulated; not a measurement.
{"formula": "YPt7P2", "space_group": "I4/mmm", "property": "orbital make-up of the electronic states", "method": {"name": "r²SCAN, with Löwdin's projections of the states", "program": "our DFT code", "known_error": "In our tests on 61 crystals, our DFT code and VASP agreed within 0.05 eV on a centre and 1 point on a share nine times in ten, but another choice of orbitals often changes a share by 10 to 60% of itself, and typically moves a centre by 0.1 eV, or by 0.3 for an early metal's d and 0.7 for a metal's p."}, "notes": ["Our DFT code projects the states on free atoms' orbitals, made orthogonal by Löwdin's method, and our own script averages over energy, so counts and shares are approximate.", "A shell's centre is the mean energy of the middle 80% of its filled states, over all its element's atoms, and its marks are the means around their 10% and 90% points. Its count includes its share of the bonds, so a formally empty shell has one too.", "Energies are from the Fermi level, and states are counted down to −12 eV, or −17 for Y 4d and P 3p. A shell may have gaps between its marks, so its centre is a mean and needn't be a level. Weight in a distant band can pull a mark far out, and the centre too.", "Densities of states are of both spins, and are converged to about 5%, except beside narrow peaks and in dips. Those at the Fermi level are averaged over about 0.1 eV, so beside a steep edge they take in its tail.", "The rest of the states lies in shells that aren't named, such as most elements' outer s, or in no orbital, as between the atoms. Most metals' empty p shells aren't projected on, so their neighbours' counts and shares take in part of that weight.", "The d shell of Y is wide enough to take in part of the neighbours' states, so its weight in the filled states and at the Fermi level can be too high.", "These states are calculated without spin–orbit coupling, which would split Pt 5d."], "structure": {"cell": {"a": 3.997, "c": 20.175}, "sites": [["Y", "2a", 0, 0, 0], ["Pt", "2b", 0, 0, 0.5], ["Pt", "4d", 0, 0.5, 0.25], ["Pt", "8g", 0, 0.5, 0.1076], ["P", "4e", 0, 0, 0.3257]], "relaxed_in": "r²SCAN", "starting_structure": "a calculated one from the Alexandria database"}, "values": {"filled_shells": {"Y 4d": {"electrons_per_atom": 2.2, "centre_eV": -3.86, "lower_mark_eV": -6.2, "upper_mark_eV": -1.4}, "Pt 5d": {"electrons_per_atom": 8.9, "centre_eV": -3.99, "lower_mark_eV": -6.5, "upper_mark_eV": -1.9}, "P 3p": {"electrons_per_atom": 3.5, "centre_eV": -6.71, "lower_mark_eV": -8.6, "upper_mark_eV": -2.0}}, "states_at_the_fermi_level_per_eV_per_atom": 0.35, "mean_states_per_eV_per_atom_in_ranges_from_the_fermi_level": {"−1.5 to 0 eV": 0.38, "−0.3 to 0 eV": 0.25, "0 to 0.3 eV": 0.47, "0 to 1.5 eV": 0.43}, "shares_at_the_fermi_level_percent": {"Pt 5d": 58, "P 3p": 19, "Y 4d": 3, "the rest": 20}, "states_at_the_fermi_level_per_eV_per_atom_of_its_element": {"Y 4d": 0.11, "Pt 5d": 0.29, "P 3p": 0.32}}, "ground_state": {"method": "r²SCAN", "program": "our DFT code", "energy_above_hull_meV_per_atom": 63, "magnetic_order": "none"}, "notes_on_the_results": {"notes": ["Within 1.5 eV of the Fermi level the density of states, per eV and atom and averaged over about 0.1 eV, is highest (0.65) at −1.05 eV. Within 1.5 eV of the Fermi level it is lowest (0.24) at −0.20 eV."]}, "run_times": {"this_property": ["Our DFT code, r²SCAN single point with density of states (10 atoms, 9×9×9 k-mesh, 17×17×17 k-mesh for the density of states): 36 s on 16 vCPUs (AMD EPYC)."]}}